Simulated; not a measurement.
{"film": "Ru", "face": "Ru(10-11)", "precursor": "Ru(acac)3", "co_reactants": ["O2"], "abbreviations": {"Hacac": "acetylacetone (enol), C5H8O2", "acac": "acetylacetonate, C5H7O2"}, "about": "A calculated cycle of thermal atomic layer deposition (ALD), in growth on one face of the film itself, so it says nothing of nucleation on another material. Its values are calculated, and use a measurement only where they say so. The precursor and the process may never have been tried, and volatility wasn't calculated. * marks an adsorbed species, (g) a gas and (s) a solid. Formulas show which atoms are joined, and no multiple bonds.", "caveat": "In rev-vdW-DF2's tests of this slab with Cl, CO and an adatom, a finer k-mesh than the energies' moved an energy of adsorption by up to 0.02 eV (1.0%), a wider cell (where the site was the same) by 0.008 eV (0.4%), and more held layers by 0.09 eV (4.8%), where the percentages are of those energies' mean size.", "series": ["Thermal ALD on Ru(10-11) with O2, in which the metal's precursor changes", "Thermal ALD on Ru(10-11) from Ru(acac)3, in which the co-reactant changes", "Thermal ALD from Ru(acac)3 and O2, in which the film or its face changes"], "conditions": "Ru(acac)3 at 10 Pa for 2 s, then O2 at 100 Pa for 10 s, each followed by 5 s in vacuum.", "method": {"slab": "The slab was cut from the crystal at rev-vdW-DF2's lattice (a = 2.711, c = 4.276 Å), and is 6.5 Å thick, with its lowest 50% of atoms held. In rev-vdW-DF2 its surface energy is 10% above that of the lowest face that was tried, (0001).", "dft": "Plane-wave PAW DFT in our DFT code. Each adsorbed fragment and each step was calculated alone on a slab about 11 to 14 Å wide. Learned potentials proposed poses and paths, and rev-vdW-DF2 gave the structures and the adsorbates' harmonic vibrations. r²SCAN+rVV10, optB88-vdW and RPBE are single points on those. optB88-vdW is close kin to rev-vdW-DF2, so their agreement shows little. RPBE has no dispersion, and can leave a molecule unbound on those structures, which acts as a false barrier to its landing, so its kinetics means little for bulky precursors.", "network": "The steps were listed by rule: the loss of each ligand, the scissions of small fragments, chosen transfers of H and of ligands, and the ways to volatile products. A step outside that list may be faster. A metal complex or silane that any of our cycles doses is taken only in the pose in which it lands, even where a step makes it on the face. Some have a form that is lower by 0.2 to about 2 eV, so such a step can be far too slow. A larger ligand breaks down only by the one or two routes that a rough search with the learned potential PET-MAD found easiest, and takes H in one order. That choice matters: for one Ru precursor, adding other cycles' carbon fragments cut the growth 7 to 600 times, and the precursor's own deposition thousands of times.", "rates": "Harmonic transition-state theory, on the adsorbates' own modes less a saddle's lowest, with those under 50 cm⁻¹ raised to that, and ideal gases with their full entropy. There's no tunnelling, and equivalent paths count once. Diffusion and a molecule's landing in its adsorbed state are assumed to have no barrier. An atom joins or leaves a solid, with no barrier, as a bare adatom. On a flat face a lone one usually lies well above the solid, so the last ligand may leave more easily at a real step or island. A metal atom can also do so with one of the face's O, as at a kink, and in a further run with one halogen. Either can give etching, which may or may not be real. Where DFT's layers of a compound film's own elements, or of Al or Zn, gather into islands, atoms also pass straight between those and the solids, which can speed etching as well as growth, though a step's values are a lone adatom's. Other atoms first have to leave theirs.", "simulation": "Our own mean-field rate equations, with 15 sites a nm² and nothing fitted to measurements, ran from the clean face for up to 100 cycles. Residues can go on building up for thousands, so even a growth that isn't marked as still changing may later fall, or stop. By-products never return, one with a metal, Si or B but no C or H leaves no faster than its vapour pressure in that functional allows (where it isn't also a reactant, and the calculated solids and 100 Pa of O2 can make it up; RPBE's is often many powers of ten above the others', and can give false etching), and the face keeps its structure. In a cycle, residues stay on top and block the face, and a solid that their chemical potentials favour is only noted. The precursor was also run by itself, on the steps that all its cycles on this face share, and once more with its metal's carbides, nitrides, oxides and phosphides free to grow and one atomic layer of the film within reach. Any carbon of its own can also become graphite, with no barrier, in a third such run, and in no other. In those three its own O, and its N except on a nitride, are crowded as its other fragments are. No other solid has a surface of its own, so the model can miss the growth of an oxide that ends a real window. The cycles ended sooner only where they repeated exactly, or were very slow to integrate. Any others are marked as still changing if their deposit varied by over 5% plus 0.005 atoms a nm² in the last 30, unless they swing. A swing's mean can depend on the time steps. Bare foreign adatoms that are under 1e-20 a site name no solid, unless the face also holds islands of them, or bare carbon chains.", "crowding": "A fragment's binding weakens as in DFT's layers of it, or of one with the same two or more atoms other than H, and steeply beyond the densest, which a small cell can make too sharp for a large ligand. Any other, and NH3, is raised by the layer's spreading pressure times its van der Waals footprint, and if it's volatile by at most its binding. Any attraction in DFT's layers is left out, unless single atoms gather into islands. A gas with a calculated vapour pressure counts as volatile above 1e-4 Pa, a sharp switch that can itself start or stop the growth. Only this cycle's own layers lend their curves, so another cycle on this face may crowd the same fragment differently. A molecule that may lie on top of the layer takes almost no room, so one that evaporates slowly can pile up past a layer. A metal complex's saddle is raised as its reactants are, and any other by the mean of its two sides. There are no hydrogen bonds between unlike species, so NH3 and H2O are hindered too much. In 5678 of our rev-vdW-DF2 calculations of a fragment or a saddle in a layer of another, made after this rule was chosen, the mean rise was 0.52 eV, and 0.80 eV by this rule, whose mean error was 0.50 eV (77% of the rises' mean size). 40% of those layers were of O, CO, Cl or F, and 75% on pure metals. A full layer can jam, since a step's products need their whole size in it, which can give a false lack of growth. Growth can be very sensitive to those sizes: making one residue 7% smaller cut one cycle's a hundredfold, and giving fragments that differ only in H their own sizes, in place of one, moved some onsets by over 200 K, in several functionals alike. The model also assumes that H crowds only H, that bare metal atoms crowd only each other, that a co-reactant's own O, N, halogen, Si, B, Al or Zn species crowd only each other (but for O beside a halide or oxide precursor), and that all the rest crowd each other. In DFT's layers those groups do crowd each other. The assumption stands in for a real layer's defects and for reactions on top of it, so the groups' amounts can add up to more than a real face holds. One further run has a single group. Where a layer was calculated in two cells, and its lone fragment binds more strongly in the wider one than in the narrower, that gain is left out, as is any smaller repulsion. Here an adsorbed metal atom with two or more O and nothing else is crowded as those O are, since by its footprint it would take the place of a layer of O. DFT's few cells of such oxides among O crowd them less than that, so their escape may be underestimated."}, "checks_against_measurements": ["This model missed our pass mark against published processes (70% of each outcome right, and temperatures within 50 K, better than guessing their median and 75% in order). So did an earlier version, whose cases guided its changes. It ran at its own doses, on flat faces, and is fitted to no case, but wasn't built blind to any. Growth counted, self-limited or not, at any temperature that the paper tried, unless one foreign solid stayed favoured. The figures are rev-vdW-DF2's. Its new cases are too few for a pass. Of 6 processes that grew the metal, it grew it in 3, but all of those are just old cases with one more dose. In 6 that grew an oxide or a nitride, it grew no metal, but nothing else either. For 7 precursors, its temperatures of decomposition were a mean 219 K from the published ones (42% of the absolute temperature; +162 K with its sign), or 120 K (23%; +40 K) if their carbon can become graphite, against 85 K for guessing their median. Many of the published ones are only upper bounds, and one is disputed. On the old cases, which are no test of the changes, it grew the metal in 19 of the 24 that did (RPBE in 4, and rev-vdW-DF2 in 2 if every adsorbate crowds every other), and wrongly in 3 of the 11 that didn't. It was off by 78 K (16%; +58 K) in 18 lowest reported temperatures of growth, against 47 K for guessing, and by 267 K (50%; +255 K) in 8 of decomposition, or 126 K (24%; +37 K) with graphite, against 86 K. Temperatures outside 50 to 650 °C count as those ends, and without graphite 9 of the 15 precursors didn't decompose below 650 °C. Most of the processes that grew the metal burn the ligands of Ru, Rh or Ir, and none confirms the model's growth from a chloride, or of a silicide or an aluminide.", "The model also missed our pass mark on published processes for Co, Cu, Ni, Pt, W and four nitrides, with no silicide or aluminide among them. They were listed beforehand, but the model was then changed after runs on closely related cycles, and a few weren't calculated. In rev-vdW-DF2 it grew the metal in 13 of 15 that did (7 if every adsorbate crowds every other, and 4 in RPBE), though two of those were only a Cu precursor's own decomposition. The count stayed at 13 until more of nitrogen's steps were added, which made it 14, but that came after these results had been seen, so the gain is no test. It grew the metal in just 2 of 12 more that had been set aside as poorer tests. It grew a conducting nitride in 2 of 10 that did, and only from 450 °C. Of 28 that gave an oxide, another nitride or nothing, it wrongly grew the conductor in 11 (4 with that crowding), and nothing in 14. With O₂ or O₃ as the only co-reactant, all 12 processes of Co, Cu, Ni and W really gave oxides, but it gave the metal in 7. It was off by a mean 122 K (23% of the absolute temperature; +89 K with its sign) in 11 lowest reported temperatures of growth, most of all on the nitrides, against 79 K for guessing their median. In 11 temperatures of decomposition, many only bounds and none on Cu or Ni, it was off by 264 K (51%; +264 K), or 135 K (26%; +84 K) with graphite, against 66 K. Those figures count as 650 °C the 2 that didn't grow below that, and the 7 that didn't decompose (1 with graphite).", "Against the tabulated enthalpies of 26 whole reactions of 12 precursors (halides, carbonyls and RuO₄), for each molecule of precursor, the mean absolute error was 1.57 eV (47% of the mean size) in rev-vdW-DF2, 1.59 (47%) in r²SCAN+rVV10, 1.94 (57%) in optB88-vdW and 1.76 (52%) in RPBE. Every one was too far uphill in every method, so the methods' spread doesn't show this error. VASP repeated three of them in all but RPBE, and was a further 0.05 to 0.36 eV uphill (2% to 13% of the error). In rev-vdW-DF2, 93 differences between them of over 0.3 eV (5.1 on average) were 15% off, and 95% had the right sign. So rev-vdW-DF2 missed our pass mark (0.5 eV and 15%). For 3 that burn two precursors' ligands, the mean absolute error was 5.53 eV (8.9% of the mean size) in rev-vdW-DF2, 4.46 (7.1%) in r²SCAN+rVV10, 5.67 (9.1%) in optB88-vdW and 4.88 (7.8%) in RPBE. So rev-vdW-DF2 missed our pass mark (the same).", "Against 15 barriers of small molecules on Ru, Rh, Ir and NiAl, derived from measurements (three are those of functionals that match molecular beams, one of them RPBE), the mean absolute error was 0.41 eV (46% of the mean size) in rev-vdW-DF2, 0.50 (55%) in r²SCAN+rVV10, 0.35 (39%) in optB88-vdW and 0.16 (18%) in RPBE. On average rev-vdW-DF2 put the 7 from the gas 0.56 eV (77%) too low, the 5 splittings on the surface 0.29 eV (31%) too low and the 3 recombinations 0.28 eV (22%) too high. In rev-vdW-DF2, 29 differences between them of over 0.2 eV (0.87 on average) were 58% off, and 86% had the right sign. So rev-vdW-DF2 missed our pass mark (0.2 eV and 25%, with differences under 50% off and 85% right in sign). RPBE met it. Trends between faces are barely tested. No measured case had a halogen, a precursor or a large ligand, or was on Mo or a silicide.", "Against 9 binding energies of H, O and small molecules on Ru, Rh and Ir, derived from measurements, the mean absolute error was 0.33 eV (29% of the mean size) in rev-vdW-DF2, 0.49 (43%) in r²SCAN+rVV10, 0.33 (29%) in optB88-vdW and 0.29 (25%) in RPBE. In rev-vdW-DF2, all of them were too strong. RPBE's error is mostly that of NH₃ and two alkanes, which it binds too weakly or not at all. In rev-vdW-DF2, 7 differences between them of over 0.2 eV (0.61 on average) were 25% off, and 100% had the right sign. So rev-vdW-DF2 missed our pass mark (0.2 eV and 25%, with differences under 50% off and 85% right in sign). Trends between faces are barely tested. No measured case had a halogen, a precursor or a large ligand, or was on Mo or a compound."], "this_network": {"fragments": 84, "steps": {"with a saddle": 146, "with no saddle on their lowest proposed path": 2, "with an estimated top": 3}, "layers": 11}, "how_steps_are_given": "Each functional's list is the reaction energy and the barrier (electronic, in eV), and log10 of the rate constant per second at 200, 300 and 400 °C. All are for the bare face, and count from reactants that lie apart, so crowding changes them. A rate is the constant times each reactant's coverage, and a landing's is for one site at its dose's pressure. The bonds and the prefactor are rev-vdW-DF2's, and the prefactor goes with the electronic barrier at 300 °C. The lists of fastest steps rank only scissions, chosen transfers and desorption, and not additions or most other reverse steps, which may be faster.", "cycle": {"simulation": "rev-vdW-DF2's at 300 °C", "outcome": "self-limited growth", "its last cycle's balance for each Ru atom, to two figures, without traces but with side reactions, which an endless supply of gas can make huge": "Ru(acac)3(g) + 9.7 O2(g) → Ru(s) + 8.3 CO2(g) + 6.7 CO(g) + 8.4 H2(g) + 2 H2O(g)", "route": "One closed route along that cycle's net flows, for one unit of Ru. Others run beside it, so its net reaction needn't be the balance.", "net": {"reaction": "Ru(acac)3(g) + 15/2 O2(g) → Ru(s) + 6 CO2(g) + 9 CO(g) + 21/2 H2(g)", "electronic energy, and free energy at 200, 300 and 400 °C with each gas at 1 bar, in eV": {"rev-vdW-DF2": [-16.78, -30.32, -32.64, -34.96], "r²SCAN+rVV10": [-14.6, -28.14, -30.45, -32.78], "optB88-vdW": [-17.28, -30.82, -33.13, -35.46], "RPBE": [-18.8, -32.35, -34.66, -36.99]}, "agreement": "The functionals agree on the sign at 300 °C, where they differ by up to 4.21 eV, or 13% of its mean size.", "by_other_methods": {"about": "Enthalpy at 298 K, partly from measurement. The gases and the solid's free atoms are in each method, in Gaussians, with rev-vdW-DF2's vibrations. The atoms condense by their elements' measured enthalpies of sublimation (CRC Handbook, 2000), and a compound forms from its elements in rev-vdW-DF2. It has no spin–orbit coupling, whose lowering of a heavy atom would put deposition further downhill. No rate or simulation uses it. Against the tabulated enthalpies of 12 reductions of gaseous halides and oxides by H₂, the mean absolute error was 0.46 eV (20% of the mean size) in ωB97M-V, 0.55 (23%) in ωB97M(2) and 0.35 (15%) in CCSD(T). So ωB97M-V missed our pass mark (0.5 eV and 15%). On the 26 reactions by which the slabs' methods were checked, the mean absolute error was 0.72 eV (21% of the mean size) in ωB97M-V, 0.85 (25%) in ωB97M(2) and 0.32 (9.4%) in CCSD(T). On the 3 that burn ligands, the mean absolute error was 1.68 eV (2.7% of the mean size) in ωB97M-V, 1.68 (2.7%) in ωB97M(2) and 0.32 (2.1%) in CCSD(T) (on the 1 that gave a value). No scored case had Rh or Ir.", "enthalpy_at_25_°C_eV": {"ωB97M-V": -22.67, "ωB97M(2)": -22.87}}}, "doses": [{"dose": "Ru(acac)3", "sum": "Ru(acac)3(g) + 3 O* → Ru(s) + 9 CO(g) + 21/2 H2(g) + 6 C*", "steps": [{"step": "Ru(acac)3(g) → Ru(acac)3*", "rev-vdW-DF2": [-5.55, 0.0, 3.6, 3.6, 3.5], "r²SCAN+rVV10": [-6.45, 0.0, 3.6, 3.6, 3.5], "optB88-vdW": [-5.32, 0.0, 3.6, 3.6, 3.5], "RPBE": [-0.76, 0.0, 1.8, 0.2, -0.9]}, {"step": "Ru(acac)3* → Ru(CH3C(O)CHC(CH2)O)(acac)2* + H*", "rev-vdW-DF2": [-0.68, 0.08, 12.5, 12.6, 12.6], "r²SCAN+rVV10": [-0.75, 0.09, 12.4, 12.5, 12.5], "optB88-vdW": [-0.67, 0.11, 12.2, 12.3, 12.4], "RPBE": [-0.65, 0.13, 12.0, 12.1, 12.2], "bonds_at_the_saddle": "C–H 1.44 Å", "log10_prefactor": 13.3}, {"step": "Ru(CH3C(O)CHC(CH2)O)(acac)2* → Ru(acac)2* + CH3C(O)CHC(CH2)O*", "rev-vdW-DF2": [-0.72, 1.1, 2.3, 4.3, 5.7], "r²SCAN+rVV10": [-0.7, 1.15, 1.7, 3.9, 5.4], "optB88-vdW": [-0.5, 1.1, 2.3, 4.3, 5.7], "RPBE": [-0.28, 0.94, 4.0, 5.7, 7.0], "bonds_at_the_saddle": "Ru–O 2.45 Å", "log10_prefactor": 14.0}, {"step": "Ru(acac)2* → Ru(CH3C(O)CHC(CH2)O)(acac)* + H*", "rev-vdW-DF2": [-0.72, 0.08, 12.0, 12.0, 12.0], "r²SCAN+rVV10": [-0.94, 0.0, 13.0, 13.1, 13.1], "optB88-vdW": [-0.67, 0.16, 11.2, 11.3, 11.4], "RPBE": [-0.39, 0.41, 8.5, 9.1, 9.5], "bonds_at_the_saddle": "C–H 1.41 Å", "log10_prefactor": 12.7}, {"step": "Ru(CH3C(O)CHC(CH2)O)(acac)* → Ru(acac)* + CH3C(O)CHC(CH2)O*", "rev-vdW-DF2": [-0.5, 1.49, 0.1, 2.8, 4.7], "r²SCAN+rVV10": [-0.37, 1.6, -1.1, 1.8, 3.8], "optB88-vdW": [-0.53, 1.46, 0.3, 3.0, 4.9], "RPBE": [-0.89, 1.07, 4.5, 6.4, 7.8], "bonds_at_the_saddle": "Ru–O 2.93 Å", "log10_prefactor": 15.8}, {"step": "Ru(acac)* → Ru(CH3C(O)CHC(CH2)O)* + H*", "rev-vdW-DF2": [-0.56, 0.2, 11.9, 12.1, 12.2], "r²SCAN+rVV10": [-0.67, 0.14, 12.6, 12.7, 12.7], "optB88-vdW": [-0.4, 0.34, 10.5, 10.9, 11.2], "RPBE": [-0.41, 0.31, 10.8, 11.1, 11.4], "bonds_at_the_saddle": "C–H 1.49 Å", "log10_prefactor": 13.9}, {"step": "Ru(CH3C(O)CHC(CH2)O)* → Ru* + CH3C(O)CHC(CH2)O*", "rev-vdW-DF2": [-0.29, 0.74, 5.7, 7.0, 7.9], "r²SCAN+rVV10": [-0.27, 0.74, 5.7, 7.0, 7.9], "optB88-vdW": [-0.32, 0.74, 5.8, 7.1, 8.0], "RPBE": [-0.18, 0.8, 5.1, 6.5, 7.5], "bonds_at_the_saddle": "Ru–O 2.81 Å", "log10_prefactor": 13.5}, {"step": "CH3C(O)CHC(CH2)O* → CH2C(O)CHC(CH2)O* + H*", "times": "3", "rev-vdW-DF2": [-0.51, 0.26, 11.1, 11.4, 11.6], "r²SCAN+rVV10": [-0.65, 0.2, 11.8, 12.0, 12.1], "optB88-vdW": [-0.42, 0.36, 10.1, 10.6, 10.9], "RPBE": [-0.29, 0.44, 9.2, 9.8, 10.3], "bonds_at_the_saddle": "C–H 1.43 Å", "log10_prefactor": 13.7}, {"step": "CH2C(O)CHC(CH2)O* → CH2C(O)CHC(CH)O* + H*", "times": "3", "rev-vdW-DF2": [0.13, 0.85, 5.8, 7.1, 8.1], "r²SCAN+rVV10": [0.07, 0.87, 5.7, 7.0, 8.0], "optB88-vdW": [0.28, 0.98, 4.5, 6.0, 7.1], "RPBE": [0.34, 1.03, 3.9, 5.5, 6.7], "bonds_at_the_saddle": "C–H 1.60 Å", "log10_prefactor": 14.6}, {"step": "CH2C(O)CHC(CH)O* → CH2C(O)CHC(C)O* + H*", "times": "3", "rev-vdW-DF2": [-0.41, 0.46, 9.4, 10.2, 10.7], "r²SCAN+rVV10": [-0.53, 0.46, 9.4, 10.1, 10.6], "optB88-vdW": [-0.31, 0.49, 9.1, 9.9, 10.4], "RPBE": [-0.37, 0.21, 12.1, 12.3, 12.5], "bonds_at_the_saddle": "C–H 1.53 Å", "log10_prefactor": 14.2}, {"step": "CH2C(O)CHC(C)O* → CH2C(CH)O* + CCO*", "times": "3", "rev-vdW-DF2": [0.07, 1.1, 3.1, 5.1, 6.5], "r²SCAN+rVV10": [0.18, 1.29, 1.1, 3.4, 5.1], "optB88-vdW": [-0.02, 1.06, 3.5, 5.4, 6.8], "RPBE": [-0.39, 0.83, 6.0, 7.5, 8.6], "bonds_at_the_saddle": "C–C 2.11 Å", "log10_prefactor": 14.8}, {"step": "CH2C(CH)O* → CH2C(C)O* + H*", "times": "3", "rev-vdW-DF2": [-0.49, 0.4, 10.2, 10.8, 11.2], "r²SCAN+rVV10": [-0.64, 0.34, 10.8, 11.3, 11.6], "optB88-vdW": [-0.34, 0.51, 9.0, 9.8, 10.3], "RPBE": [-0.38, 0.38, 10.4, 11.0, 11.4], "bonds_at_the_saddle": "C–H 1.48 Å", "log10_prefactor": 14.3}, {"step": "CH2C(C)O* → CCO* + CH2*", "times": "3", "rev-vdW-DF2": [-0.26, 0.67, 7.8, 9.0, 9.8], "r²SCAN+rVV10": [-0.2, 0.8, 6.5, 7.8, 8.8], "optB88-vdW": [-0.26, 0.69, 7.6, 8.8, 9.6], "RPBE": [-0.56, 0.44, 10.3, 11.0, 11.5], "bonds_at_the_saddle": "C–C 1.96 Å", "log10_prefactor": 14.9}, {"step": "CH2* → CH* + H*", "times": "3", "rev-vdW-DF2": [-0.92, 0.11, 12.5, 12.6, 12.7], "r²SCAN+rVV10": [-1.02, 0.1, 12.6, 12.7, 12.8], "optB88-vdW": [-0.86, 0.16, 12.0, 12.2, 12.3], "RPBE": [-0.84, 0.17, 11.9, 12.1, 12.2], "bonds_at_the_saddle": "C–H 1.45 Å", "log10_prefactor": 13.6}, {"step": "Ru* → Ru(s)", "reaction_energy_eV": {"rev-vdW-DF2": -0.82, "r²SCAN+rVV10": -0.86, "optB88-vdW": -0.75, "RPBE": -0.7}}, {"step": "CCO* → CO* + C*", "times": "9", "rev-vdW-DF2": [-0.98, 0.49, 8.1, 8.9, 9.5], "r²SCAN+rVV10": [-1.14, 0.44, 8.6, 9.3, 9.8], "optB88-vdW": [-0.84, 0.61, 6.8, 7.8, 8.6], "RPBE": [-0.78, 0.59, 7.0, 8.0, 8.7], "bonds_at_the_saddle": "C–C 1.67 Å", "log10_prefactor": 13.2}, {"step": "CO* → CO(g)", "times": "9", "rev-vdW-DF2": [2.19, 2.19, -6.9, -2.9, -0.2], "r²SCAN+rVV10": [2.37, 2.37, -8.8, -4.5, -1.5], "optB88-vdW": [2.07, 2.07, -5.6, -1.8, 0.7], "RPBE": [1.63, 1.63, -0.9, 2.0, 4.0], "log10_prefactor": 16.3}, {"step": "CH* + C* → CHC*", "times": "3", "rev-vdW-DF2": [1.05, 1.58, -3.8, -0.8, 1.3], "r²SCAN+rVV10": [1.2, 1.72, -5.2, -2.0, 0.2], "optB88-vdW": [0.97, 1.55, -3.5, -0.6, 1.4], "RPBE": [0.96, 1.52, -3.1, -0.3, 1.7], "bonds_at_the_saddle": "C–C 1.92 Å", "log10_prefactor": 13.1}, {"step": "CHC* → C2* + H*", "times": "3", "rev-vdW-DF2": [0.4, 1.44, -0.4, 2.0, 3.7], "r²SCAN+rVV10": [0.31, 1.44, -0.4, 2.0, 3.7], "optB88-vdW": [0.47, 1.51, -1.2, 1.3, 3.1], "RPBE": [0.49, 1.49, -1.0, 1.5, 3.3], "bonds_at_the_saddle": "C–H 1.46 Å", "log10_prefactor": 14.6}, {"step": "C2* + O* → CCO*", "times": "3", "rev-vdW-DF2": [0.18, 1.66, -4.6, -1.5, 0.6], "r²SCAN+rVV10": [0.36, 1.82, -6.3, -2.9, -0.6], "optB88-vdW": [0.07, 1.6, -3.9, -1.0, 1.1], "RPBE": [-0.18, 1.67, -4.7, -1.6, 0.6], "bonds_at_the_saddle": "C–O 1.85 Å", "log10_prefactor": 13.1}, {"step": "2 H* → H2*, with no saddle by assumption", "times": "21/2", "note": "Many starts of H2* fell apart as they relaxed on the learned potential PET-MAD, so the simulation lets it split and rejoin with no saddle, beside any path that has one. DFT didn't test that.", "reaction_energy_eV": {"rev-vdW-DF2": 0.81, "r²SCAN+rVV10": 0.92, "optB88-vdW": 0.74, "RPBE": 0.74}}, {"step": "H2* → H2(g)", "times": "21/2", "rev-vdW-DF2": [0.53, 0.53, 9.0, 9.9, 10.5], "r²SCAN+rVV10": [0.68, 0.68, 7.4, 8.6, 9.4], "optB88-vdW": [0.47, 0.47, 9.6, 10.4, 10.9], "RPBE": [0.32, 0.32, 11.3, 11.8, 12.1], "log10_prefactor": 14.6}]}, {"dose": "O2", "sum": "15/2 O2(g) + 6 C* → 6 CO2(g) + 3 O*", "steps": [{"step": "O2(g) → O2*", "times": "15/2", "rev-vdW-DF2": [-2.42, 0.0, 5.2, 5.1, 5.1], "r²SCAN+rVV10": [-2.37, 0.0, 5.2, 5.1, 5.1], "optB88-vdW": [-2.47, 0.0, 5.2, 5.1, 5.1], "RPBE": [-1.76, 0.0, 5.2, 5.1, 5.1]}, {"step": "O2* → 2 O*, with no saddle by assumption", "times": "15/2", "note": "Many starts of O2* fell apart as they relaxed on the learned potential PET-MAD, so the simulation lets it split and rejoin with no saddle, beside any path that has one. DFT didn't test that.", "reaction_energy_eV": {"rev-vdW-DF2": -3.86, "r²SCAN+rVV10": -4.11, "optB88-vdW": -3.81, "RPBE": -3.61}}, {"step": "C* + O* → CO*", "times": "6", "rev-vdW-DF2": [0.78, 2.29, -10.9, -6.7, -3.7], "r²SCAN+rVV10": [0.95, 2.45, -12.6, -8.1, -4.9], "optB88-vdW": [0.69, 2.28, -10.8, -6.6, -3.6], "RPBE": [0.52, 2.25, -10.5, -6.4, -3.4], "bonds_at_the_saddle": "C–O 1.76 Å", "log10_prefactor": 13.4}, {"step": "CO* + O* → CO2*", "times": "6", "rev-vdW-DF2": [1.28, 1.52, -3.3, -0.5, 1.5], "r²SCAN+rVV10": [1.24, 1.58, -4.0, -1.0, 1.0], "optB88-vdW": [1.27, 1.46, -2.7, 0.1, 2.0], "RPBE": [1.4, 1.51, -3.2, -0.4, 1.6], "bonds_at_the_saddle": "C–O 1.68 Å", "log10_prefactor": 12.9}, {"step": "CO2* → CO2(g)", "times": "6", "rev-vdW-DF2": [0.86, 0.86, 7.4, 9.0, 10.1], "r²SCAN+rVV10": [1.14, 1.14, 4.4, 6.5, 8.0], "optB88-vdW": [0.79, 0.79, 8.1, 9.6, 10.6], "RPBE": [-0.15, 0.0, 13.0, 13.1, 13.1], "log10_prefactor": 16.5}]}]}, "competing_reactions": {"fastest_steps_of_each_reactant_and_ligand": {"Ru(acac)3*": [{"step": "Ru(acac)3* → Ru(CH3C(O)CHC(CH2)O)(acac)2* + H*", "values": "as above"}, {"step": "Ru(acac)3* → Ru(acac)2* + acac*", "rev-vdW-DF2": [-0.85, 0.5, 7.7, 8.7, 9.4], "r²SCAN+rVV10": [-0.81, 0.67, 5.9, 7.3, 8.2], "optB88-vdW": [-0.61, 0.43, 8.5, 9.3, 9.9], "RPBE": [-0.41, 0.28, 10.1, 10.7, 11.1], "bonds_at_the_saddle": "Ru–O 2.78 Å", "log10_prefactor": 13.1}, {"step": "Ru(acac)3* + O* → Ru(CH3C(O)CHC(CH2)O)(acac)2* + OH*", "rev-vdW-DF2": [-0.09, 0.98, 3.2, 4.9, 6.1], "r²SCAN+rVV10": [-0.14, 1.06, 2.3, 4.2, 5.5], "optB88-vdW": [-0.12, 0.91, 3.9, 5.4, 6.6], "RPBE": [-0.05, 0.9, 4.0, 5.5, 6.6], "bonds_at_the_saddle": "C–H 1.54 Å, H–O 1.13 Å", "log10_prefactor": 13.5}, {"step": "Ru(acac)3* → Ru(acac)3(g)", "rev-vdW-DF2": [5.55, 5.55, -36.2, -25.6, -18.3], "r²SCAN+rVV10": [6.45, 6.45, -45.9, -33.6, -25.0], "optB88-vdW": [5.32, 5.32, -33.7, -23.6, -16.5], "RPBE": [0.76, 0.76, 13.0, 13.1, 13.1], "log10_prefactor": 23.1}], "O2*": [{"step": "O2* → 2 O*", "note": "Its lowest proposed path had no saddle. Any further barrier is the height of a pose on that path over the lowest one.", "rev-vdW-DF2": [-3.86, 0.0, 13.0, 13.1, 13.1], "r²SCAN+rVV10": [-4.11, 0.0, 13.0, 13.1, 13.1], "optB88-vdW": [-3.81, 0.0, 13.0, 13.1, 13.1], "RPBE": [-3.61, 0.0, 13.0, 13.1, 13.1], "log10_prefactor": 13.1}, {"step": "O2* → O2(g)", "rev-vdW-DF2": [2.42, 2.42, -9.1, -4.7, -1.7], "r²SCAN+rVV10": [2.37, 2.37, -8.6, -4.3, -1.3], "optB88-vdW": [2.47, 2.47, -9.6, -5.1, -2.0], "RPBE": [1.76, 1.76, -2.1, 1.1, 3.3], "log10_prefactor": 16.6}], "acac*": [{"step": "acac* → CH3C(O)CHC(CH2)O* + H*", "rev-vdW-DF2": [-0.56, 0.14, 12.3, 12.4, 12.5], "r²SCAN+rVV10": [-0.64, 0.14, 12.3, 12.4, 12.5], "optB88-vdW": [-0.55, 0.17, 11.9, 12.1, 12.3], "RPBE": [-0.52, 0.17, 12.0, 12.2, 12.3], "bonds_at_the_saddle": "C–H 1.50 Å", "log10_prefactor": 13.7}, {"step": "acac* + O* → CH3C(O)CHC(CH2)O* + OH*", "rev-vdW-DF2": [0.03, 1.13, 2.1, 4.0, 5.4], "r²SCAN+rVV10": [-0.03, 1.2, 1.4, 3.4, 4.9], "optB88-vdW": [0.0, 1.15, 1.9, 3.8, 5.2], "RPBE": [0.08, 1.19, 1.4, 3.5, 4.9], "bonds_at_the_saddle": "C–H 1.41 Å, H–O 1.35 Å", "log10_prefactor": 14.0}]}, "the_precursor_alone": {"about": "One dose and purge of the precursor on the clean face at 400 °C, in rev-vdW-DF2's simulation.", "gases_given_off_less_taken_up_per_nm2": {"H2(g)": 14, "CO(g)": 9.1, "Ru(acac)3(g)": -1.5, "CO2(g)": 0.1}, "left_on_each_nm2": {"CHCC*": 4.1, "C*": 0.94, "C2*": 0.34}, "one_of_its_routes": "Ru(acac)3(g) → Ru(s) + 3 CHCC* + 6 CO(g) + 9 H2(g)", "steps": [{"step": "Ru(acac)3(g) → Ru(acac)3*", "values": "as above"}, {"step": "Ru(acac)3* → Ru(CH3C(O)CHC(CH2)O)(acac)2* + H*", "values": "as above"}, {"step": "Ru(CH3C(O)CHC(CH2)O)(acac)2* → Ru(acac)2* + CH3C(O)CHC(CH2)O*", "values": "as above"}, {"step": "Ru(acac)2* → Ru(CH3C(O)CHC(CH2)O)(acac)* + H*", "values": "as above"}, {"step": "Ru(CH3C(O)CHC(CH2)O)(acac)* → Ru(acac)* + CH3C(O)CHC(CH2)O*", "values": "as above"}, {"step": "Ru(acac)* → Ru(CH3C(O)CHC(CH2)O)* + H*", "values": "as above"}, {"step": "Ru(CH3C(O)CHC(CH2)O)* → Ru* + CH3C(O)CHC(CH2)O*", "values": "as above"}, {"step": "CH3C(O)CHC(CH2)O* → CH2C(O)CHC(CH2)O* + H*", "times": "3", "values": "as above"}, {"step": "CH2C(O)CHC(CH2)O* → CH2C(O)CHC(CH)O* + H*", "times": "3", "values": "as above"}, {"step": "CH2C(O)CHC(CH)O* → CH2C(O)CHC(C)O* + H*", "times": "3", "values": "as above"}, {"step": "CH2C(O)CHC(C)O* → CH2C(CH)O* + CCO*", "times": "3", "values": "as above"}, {"step": "CH2C(CH)O* → CH2C(C)O* + H*", "times": "3", "values": "as above"}, {"step": "CH2C(C)O* → CCO* + CH2*", "times": "3", "values": "as above"}, {"step": "CCO* → CO* + C*", "times": "6", "values": "as above"}, {"step": "CO* → CO(g)", "times": "6", "values": "as above"}, {"step": "CH2* → CH* + H*", "times": "3", "values": "as above"}, {"step": "CH* + C* → CHC*", "times": "3", "values": "as above"}, {"step": "CHC* + C* → CHCC*", "times": "3", "rev-vdW-DF2": [0.85, 1.76, -5.8, -2.5, -0.2], "r²SCAN+rVV10": [0.99, 1.86, -6.8, -3.3, -0.9], "optB88-vdW": [0.73, 1.76, -5.8, -2.5, -0.2], "RPBE": [0.79, 1.75, -5.6, -2.3, -0.1], "bonds_at_the_saddle": "C–C 1.82 Å", "log10_prefactor": 13.0}, {"step": "2 H* → H2*, with no saddle by assumption", "times": "9", "values": "as above"}, {"step": "H2* → H2(g)", "times": "9", "values": "as above"}, {"step": "Ru* → Ru(s)", "values": "as above"}]}, "by_thermodynamics": {"about": "Each reactant's most favourable overall reaction by itself or with the film, whatever its rate, among the calculated solids and this network's gases, by rev-vdW-DF2's free energy at 300 °C.", "Ru(acac)3": {"reaction": "Ru(acac)3(g) → Ru(s) + 27/4 C(s) + 3 CO2(g) + 21/4 CH4(g)", "electronic energy, and free energy at 200, 300 and 400 °C with each gas at 1 bar, in eV": {"rev-vdW-DF2": [-4.47, -9.47, -10.4, -11.32], "r²SCAN+rVV10": [-4.12, -9.11, -10.05, -10.97], "optB88-vdW": [-4.3, -9.3, -10.24, -11.15], "RPBE": [-5.27, -10.27, -11.2, -12.12]}, "agreement": "The functionals agree on the sign at 300 °C, where they differ by up to 1.15 eV, or 11% of its mean size."}, "O2": {"reaction": "Ru(s) + O2(g) → RuO2(s)", "electronic energy, and free energy at 200, 300 and 400 °C with each gas at 1 bar, in eV": {"rev-vdW-DF2": [-3.52, -2.56, -2.37, -2.18], "r²SCAN+rVV10": [-3.73, -2.77, -2.58, -2.4], "optB88-vdW": [-3.79, -2.83, -2.64, -2.45], "RPBE": [-2.5, -1.54, -1.35, -1.16]}, "agreement": "The functionals agree on the sign at 300 °C, where they differ by up to 1.29 eV, or 58% of its mean size."}}, "decomposition_in_the_gas": {"method": "Single points in Gaussian bases in our DFT code, on PBE0-D3(BJ) structures, for the single steps that a search with the learned potential OrbMol-v2 found likeliest. Saddles have transition-state theory's rates, and bonds that break without one a ceiling, from rejoining at every collision. The rates are for 10 Pa of the vapour in 100 Pa of N2, and are forward ones alone, so less is lost where the products rejoin. Surfaces, chains and routes of several steps aren't counted, and can be far faster. Against 5 measured rates of silanes' and aluminium alkyls' eliminations at high pressure, the rates were off by a mean factor of 18.1 in ωB97M-V, 19.8 in PBE0-D3(BJ) and 86.0 in r²SCAN-D4. As free-energy barriers, in ωB97M-V, 8 differences between them of over 0.2 eV (0.68 on average) were 29% off, and 100% had the right sign. So ωB97M-V missed our pass mark (tenfold, with differences under 50% off and 85% right in sign). No transition metal's rate was checked, nor the slowing at low pressure. These rates aren't in the simulation.", "Ru(acac)3": {"fastest_at_400_°C": "Ru(acac)3 → Ru(CH3C(O)CHCO)(acac)2 + CH3", "log10 of a ceiling on the calculated channels' forward rate per second at 200, 300 and 400 °C": {"ωB97M-V": [-11.2, -6.0, -2.2], "PBE0-D3(BJ)": [-10.8, -5.5, -1.7], "r²SCAN-D4": [-7.6, -3.1, 0.1], "ωB97M(2)": [-9.3, -4.5, -1.1]}}, "O2": {"fastest_at_400_°C": "O2 → 2 O", "log10 of a ceiling on the calculated channels' forward rate per second at 200, 300 and 400 °C": {"ωB97M-V": [-48.3, -38.7, -32.0], "PBE0-D3(BJ)": [-49.1, -39.4, -32.5], "r²SCAN-D4": [-51.4, -41.2, -34.1], "ωB97M(2)": [-47.9, -38.4, -31.7], "CCSD(T)": [-45.8, -36.6, -30.2]}}}}, "simulated_growth": {"about": "Simulated every 25 °C. Growth is the metal's atoms a nm² in the last cycle, and counts from 0.15. It's unlimited, as in chemical vapour deposition, if it's over 30 or if a dose of the precursor by itself still deposits over a quarter as much after 200 to 1,900 s of it, on the shared steps, which lack any traps or routes that this cycle's add. That deposit may then still be changing, by tenfold or more. What one reactant deposits otherwise is named at about that share, and etching is a net loss of the metal. Such rates assume an endless supply of gas. Self-limited growth needn't be saturated, since the cycle may clear the residues that stop a reactant by itself. A window is where growth is self-limited, the metal's share of the deposit is within 9 at.% of the film's, the precursor doesn't go on depositing with its residues, and no foreign solid is named. One is named only if it's favoured at the end of every dose (in unlimited growth, of the precursor's), among the elements and the incomplete set of compounds, nearly all binary, that were calculated. The face also has to hold over one atom a nm² of each of its foreign elements, even if only in whole ligands, so a solid may be favoured within a window too. Of several, the one that gains most for each of its atoms is named, though another may be more stable. All four functionals put every checked deposition from a halide, a carbonyl or RuO4 too far uphill, by about half of its enthalpy's mean size, so a lack of growth, or etching, may be false even where they agree.", "doubt": "As the precursor lands, a ligand already lets go of much of its hold on the metal, so its binding includes that, and its first barriers aren't those of the whole molecule. Whether a search finds such a form is partly chance, and can make similar precursors' binding differ by over 2 eV. The precursor's carbon has no sink in the model's main runs, so any that stays shuts the face, and limits the growth by assumption. A lack of deposition by the precursor alone, or a window's upper end, is therefore no sign that it's stable. In the other limit, if its carbon can also become graphite with no barrier, which may be too easy, the precursor alone first goes on depositing at 175 °C in rev-vdW-DF2. Only bare C atoms and chains become graphite, so any other fragments can jam the face, and delay that by over 100 K. RuO3 leaves as fast as its vapour pressure in the model allows at 625 to 650 °C in r²SCAN+rVV10. That rate is an upper bound, and the pressure can be several powers of ten off, so any etching, onset or end of growth there is unsure. Up to 400 °C the film is etched as RuO4 in only some functionals (350 to 400 °C in RPBE), so that may be their error. Near or below the simulated amounts of O*, DFT's layers rebuild the face or react, so their saturation is unsure, and a real face may go on reacting. Whether rev-vdW-DF2 has a window rests on which adsorbates are assumed to crowd each other.", "rev-vdW-DF2": {"outcomes": {"50 to 150 °C": "no growth of Ru, with solid RuO2 favoured", "175 to 600 °C": "self-limited growth", "625 to 650 °C": "etching"}, "°C": [100, 150, 200, 250, 300, 350, 400], "Ru in a cycle": [0, 0, 1.3, 1.5, 2.1, 2.2, 2.4], "Ru from the precursor alone, with no sink for its carbon": [0, 0.0075, 0.0053, 0, 0, 0, 0], "Ru from the precursor alone, if its residues can form solids, and its carbon graphite, with no barrier": [0, 0.069, 2.0, 38, 460, 3300, 20000], "where_the_layer_swings_from_cycle_to_cycle_so_that_the_last_ones'_mean_is_given": "125 °C", "C left in broken ligands by its first dose": [8.0, 9.6, 17, 16, 15, 15, 14], "at_150_°C_where_the_cycles_give_no_growth": {"left_on_each_nm2": {"O*": 15, "RuO(acac)*": 1.9}, "most_limiting_step": "The face is still slowly filling with C and O, of which the doses remove less than they bring."}}, "r²SCAN+rVV10": {"outcomes": {"50 to 175 °C": "no growth of Ru, with solid RuO2 favoured", "200 to 650 °C": "self-limited growth"}, "°C": [100, 150, 200, 250, 300, 350, 400], "Ru in a cycle": [0, 0, 0.82, 1.4, 1.8, 2.1, 2.3], "Ru from the precursor alone, with no sink for its carbon": [0, 0, 0, 0, 0, 0, 0], "Ru from the precursor alone, if its residues can form solids, and its carbon graphite, with no barrier": [0, 0.0056, 0.33, 5.3, 81, 720, 4800], "C left in broken ligands by its first dose": [6.1, 9.1, 11, 17, 14, 16, 15], "at_175_°C_where_the_cycles_give_no_growth": {"left_on_each_nm2": {"O*": 15, "RuO(acac)*": 1.9}, "most_limiting_step": "Ru(acac)* → Ru(CH3C(O)CHC(CH2)O)* + H*, in the dose and purge of O2. Its barrier on the bare face is 0.14 eV. Made ten times faster both ways, it raises the growth a few cycles later from 2.3e-05 to 6.3e-05, the most of 1 tried that pile up no residue. Over the last 20 of 200 more cycles the mean growth is 1.1e-05 with that haste, and 9.5e-07 without."}}, "optB88-vdW": {"outcomes": {"50 to 125 °C": "no growth of Ru, with solid RuO2 favoured", "150 °C": "self-limited growth, with solid RuO2 favoured", "175 to 600 °C": "self-limited growth", "625 to 650 °C": "etching"}, "°C": [100, 150, 200, 250, 300, 350, 400], "Ru in a cycle": [0, 0.49, 1.3, 1.6, 2.2, 2.3, 2.5], "Ru from the precursor alone, with no sink for its carbon": [0, 0, 0.0063, 0, 0, 0, 0], "Ru from the precursor alone, if its residues can form solids, and its carbon graphite, with no barrier": [0, 0.14, 2.0, 29, 380, 1600, 7700], "C left in broken ligands by its first dose": [8.0, 10, 17, 16, 16, 15, 15], "at_125_°C_where_the_cycles_give_no_growth": {"left_on_each_nm2": {"O*": 15, "RuO(acac)*": 1.8, "CCO*": 0.32}, "most_limiting_step": "The face is still slowly filling with O, of which the doses remove less than they bring."}}, "RPBE": {"outcomes": {"50 to 150 °C": "no growth of Ru, with solid RuO2 favoured", "175 to 200 °C": "self-limited growth", "225 to 325 °C": "no growth of Ru", "350 to 650 °C": "etching"}, "°C": [100, 150, 200, 250, 300, 350, 400], "Ru in a cycle": [0, 0, 0.17, 0.14, -0.082, -0.19, -0.46], "Ru from the precursor alone, with no sink for its carbon": [0, 0, 0, 0, 0, 0, 0], "Ru from the precursor alone, if its residues can form solids, and its carbon graphite, with no barrier": [0, 0, 0, 0, 0, 0, 0], "C left in broken ligands by its first dose": [4.8, 2.5, 1.2, 1.2, 1.2, 1.2, 1.1], "at_150_°C_where_the_cycles_give_no_growth": {"left_on_each_nm2": {"O*": 11, "RuO(acac)*": 1.8}, "most_limiting_step": "Ru(acac)* → Ru(CH3C(O)CHC(CH2)O)* + H*, in the dose and purge of Ru(acac)3. Its barrier on the bare face is 0.31 eV. Made ten times faster both ways, it raises the growth a few cycles later from 3e-05 to 0.00028, the most of 1 tried that pile up no residue. Over the last 20 of 200 more cycles the mean growth is 0.00028 with that haste, and 3.3e-05 without."}}, "rev-vdW-DF2, if every adsorbate crowds every other": {"50 °C": "no growth of Ru, with solid RuO2 favoured", "75 to 275 °C": "no growth of Ru, with solid C favoured", "300 °C": "no growth of Ru, with solid RuO2 favoured", "325 to 375 °C": "self-limited growth, with solid C favoured", "400 to 475 °C": "no growth of Ru, with solid RuO2 favoured", "500 °C": "etching, with solid RuO2 favoured", "525 to 650 °C": "etching"}}, "one_simulated_cycle": {"about": "Cycle 3 of rev-vdW-DF2's simulation at 300 °C, on each nm². Only the largest amounts are given.", "doses": [{"dose": "Ru(acac)3", "gases_given_off_less_taken_up": {"H2(g)": 17, "CO(g)": 14, "CO2(g)": 2.8, "Ru(acac)3(g)": -2.1, "H2O(g)": 2.0}, "left_after_its_purge": {"CHCC*": 4.5, "O*": 4.1, "C*": 0.75}}, {"dose": "O2", "gases_given_off_less_taken_up": {"O2(g)": -20, "CO2(g)": 14, "H2O(g)": 2.2, "H2(g)": 0.018}, "left_after_its_purge": {"O*": 13}}]}, "simulated_window_up_to_400_°C": {"rev-vdW-DF2": "175 to 400 °C", "r²SCAN+rVV10": "200 to 400 °C", "optB88-vdW": "175 to 400 °C", "RPBE": "175 to 200 °C", "agreement": "All have one, and share 200 °C.", "rev-vdW-DF2, if every adsorbate crowds every other": "none", "what the precursor's own deposition leaves of each window if its carbon can also become graphite with no barrier": {"rev-vdW-DF2": "none", "r²SCAN+rVV10": "none", "optB88-vdW": "none", "RPBE": "175 to 200 °C"}, "caveat": "Within rev-vdW-DF2's window, a long dose of the precursor by itself favours solid C. It might go on decomposing on that solid, which the model can't show, so a real window may end far lower.", "solids_within_a_cycle": "At 300 °C rev-vdW-DF2 favours solid C after Ru(acac)3, by 0.55 eV an atom; and RuO2 after O2, by 0.68 eV an atom. The model keeps such atoms on top, for another dose to remove, so a real film may be less pure, or that solid.", "self-limited growth, without the window's other conditions": {"rev-vdW-DF2": "175 to 400 °C", "r²SCAN+rVV10": "200 to 400 °C", "optB88-vdW": "150 to 400 °C", "RPBE": "175 to 200 °C"}}}